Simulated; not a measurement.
{"formula": "MgFeV(P2O7)2", "space_group": "P1", "property": "lattice thermal conductivity", "of": {"temperature_K": 300}, "method": {"name": "the phonons' Boltzmann equation with three-phonon, four-phonon and isotope scattering but none by spins, and wave-like tunnelling between branches, on forces from r²SCAN+U", "program": "The DFT code, phono3py 4.13 and FourPhonon 1.3, with our own scripts for the force constants", "known_error": "In our test of r²SCAN near 300 K on 44 crystals that are bonded in three dimensions, it lay typically 13% above single crystals' measured values and 50% above polycrystals', and one in ten was off by a factor of 2. None of those was a metal or a magnet, or held hydrogen."}, "notes": ["The crystal is taken as perfectly ordered, and any mixing of its elements on one kind of site, as in a solid solution, would usually lower the conductivity, and greatly if their masses differ widely.", "The conductivity is a mean over directions, for the perfect lattice as it is at 0 K, whether or not that survives to this temperature.", "The force constants were fitted to the forces in 296 randomly displaced supercells, with Born charges found by perturbation theory with PBEsol+U, on the crystal as relaxed in that, with a U of 3.5 eV on Fe and 2.4 eV on V.", "The forces are those of the ferrimagnetic state that was calculated, at 0 K. Heat that the spins carry is left out, and so is their scattering of phonons. That scattering would lower the lattice's part, above all where the spins are disordered. In our test at 300 K, MnF₂, MnO and MnTe, and NiO and Fe₂O₃ with a U, came out at 0.7 to 1.4 times their measured conductivities, but Cr₂O₃ at 3.4 times.", "The strongest bonds set the cubic forces' share, which says little of a loosely held atom.", "The carriers' medians are weighted by the heat that each mode carries, and that of the free path needn't be the product of the other two. These medians follow whichever modes still carry the heat, so more scattering can raise them.", "Branches are counted from the lowest at each wavevector.", "The phonons' mesh has 315 wavevectors, and a listed mode's share of the heat is that of all its equivalent wavevectors together. The modes nearest Γ also stand for the longer waves that the mesh misses, so their shares, and those of the lowest frequencies, depend on the mesh.", "Tunnelling between branches is in the conductivity, and is left out of the shares of the heat and of the medians.", "An element's sites are numbered in the order in which the structure lists them.", "The heat capacity and the diffusivity too are the vibrations' alone.", "Wavevectors q are in the reciprocal axes of the conventional cell.", "The remaining notes are on the crystal's structure and ground state.", "In our tests on oxides, the gap in r²SCAN with a U missed measured ones by 0.5 eV on average, and was about as often too wide as too narrow.", "r²SCAN+U can choose the wrong magnetic order, or give one to a crystal that really has none."], "caution": "Some of these results are doubtful; see the notes after them.", "structure": {"cell": {"a": 4.85, "b": 6.878, "c": 8.245, "alpha": 90.44, "beta": 90.91, "gamma": 109.18}, "sites": [["Mg", "1a", -0.0012, 0.0039, -0.0023], ["Fe", "1a", 0.5796, 0.5604, 0.8564], ["V", "1a", 0.0235, 0.0294, 0.3794], ["P", "1a", 0.0252, 0.3906, 0.0886], ["P", "1a", 0.1947, 0.8153, 0.6845], ["P", "1a", 0.4203, 0.7914, 0.1873], ["P", "1a", 0.6094, 0.2113, 0.5907], ["O", "1a", 0.0719, 0.807, 0.516], ["O", "1a", 0.2034, 0.912, 0.1806], ["O", "1a", 0.202, 0.3418, 0.9485], ["O", "1a", 0.2371, 0.5541, 0.2097], ["O", "1a", 0.346, 0.6591, 0.7116], ["O", "1a", 0.4209, 0.2051, 0.4414], ["O", "1a", 0.4269, 0.0407, 0.7188], ["O", "1a", 0.5723, 0.8065, 0.0234], ["O", "1a", 0.6257, 0.8425, 0.3301], ["O", "1a", 0.6845, 0.4074, 0.6909], ["O", "1a", 0.7864, 0.4704, 0.0348], ["O", "1a", 0.8826, 0.1596, 0.5549], ["O", "1a", 0.9205, 0.1899, 0.1817], ["O", "1a", 0.9702, 0.8071, 0.8181]], "relaxed_in": "r²SCAN+U (U = 2.5 eV on Fe and 1 eV on V)", "starting_structure": "a calculated one from the Alexandria database"}, "values": {"conductivity_W_per_m_K": 3.0, "conductivity_by_axis_W_per_m_K": {"a": 3.6, "b": 2.9, "c": 2.8}, "principal_conductivities_W_per_m_K": [2.5, 2.8, 3.7], "isotopically_pure_conductivity_W_per_m_K": 3.0, "conductivity_in_100_nm_grains_W_per_m_K": 2.3, "conductivity_by_axis_within_one_100_nm_grain_W_per_m_K": {"a": 2.7, "b": 2.2, "c": 2.0}, "frequency_below_which_heat_is_carried_in_100_nm_grains_cm-1": {"50%": 69, "90%": 206}, "percent_of_heat_by_the_lowest_three_branches_in_100_nm_grains": 70, "lattice_thermal_diffusivity_mm2_per_s": 1.4, "isochoric_heat_capacity_MJ_per_m3_K": 2.14, "heat_carriers": {"median_free_path_nm": 32, "median_speed_km_per_s": 3.4, "median_lifetime_ps": 7.4, "percent_of_heat_capacity_that_carries_half_the_heat": 0.52}, "frequency_below_which_heat_is_carried_cm-1": {"50%": 60, "90%": 169}, "percent_of_heat_by_frequency_cm-1": {"0 to 50": 39, "50 to 100": 40, "100 to 150": 10, "150 to 200": 5, "200 to 250": 2, "250 to 300": 1, "over 300": 4}, "percent_of_heat_by_branch": {"1": 27, "2": 31, "3": 20, "4": 3, "5": 2, "6": 2, "7 to 63": 15}, "modes_that_carry_the_most_heat": [{"branch": 3, "at": "q = (1/9, 0, 0)", "equivalent_wavevectors": 2, "frequency_cm-1": 50, "speed_km_per_s": 6.2, "lifetime_ps": 17, "percent_of_heat": 4.5}, {"branch": 3, "at": "q = (0, 0, 1/5)", "equivalent_wavevectors": 2, "frequency_cm-1": 47, "speed_km_per_s": 5.4, "lifetime_ps": 17, "percent_of_heat": 3.8}, {"branch": 1, "at": "q = (1/9, 0, 0)", "equivalent_wavevectors": 2, "frequency_cm-1": 29, "speed_km_per_s": 4.0, "lifetime_ps": 26, "percent_of_heat": 2.9}, {"branch": 2, "at": "q = (0, 1/7, 0)", "equivalent_wavevectors": 2, "frequency_cm-1": 32, "speed_km_per_s": 4.5, "lifetime_ps": 22, "percent_of_heat": 2.8}, {"branch": 2, "at": "q = (0, 0, 1/5)", "equivalent_wavevectors": 2, "frequency_cm-1": 36, "speed_km_per_s": 4.4, "lifetime_ps": 17, "percent_of_heat": 2.6}, {"branch": 1, "at": "q = (0, 0, 1/5)", "equivalent_wavevectors": 2, "frequency_cm-1": 32, "speed_km_per_s": 3.8, "lifetime_ps": 23, "percent_of_heat": 2.5}, {"branch": 2, "at": "q = (1/9, 0, 0)", "equivalent_wavevectors": 2, "frequency_cm-1": 35, "speed_km_per_s": 3.8, "lifetime_ps": 21, "percent_of_heat": 2.1}, {"branch": 1, "at": "q = (0, 1/7, 0)", "equivalent_wavevectors": 2, "frequency_cm-1": 25, "speed_km_per_s": 3.4, "lifetime_ps": 30, "percent_of_heat": 2.1}], "heat_capacity_weighted_anharmonic_linewidth_percent_of_frequency": 2.1, "cubic_forces_at_classical_thermal_displacements_percent_of_harmonic": 13, "four_phonon_percent_of_heat_carrying_phonons_scattering": 15, "tunnelling_percent_of_conductivity": 12}, "ground_state": {"method": "r²SCAN+U", "program": "dft", "energy_above_hull_meV_per_atom": 27, "magnetic_order": "ferrimagnetic"}, "notes_on_the_results": {"notes": ["Those differ slightly, which adds to the error of any difference between the runs, and can by itself fail a check.", "The direction of the lowest principal value lies 34° from the normal to a and c.", "The conductivity would be 18% higher without four-phonon scattering, and unchanged in the relaxation-time approximation.", "Our own correction for the longest sound waves, which phono3py's mesh samples poorly, gives 17% of the conductivity.", "The grains' walls are taken to scatter every phonon. The conductivity in grains includes 0.37 W/(m K) of tunnelling, which was calculated again with the walls' scattering added to the modes' widths. The values by axis within one grain include tunnelling.", "Tunnelling isn't calculated again for the mean values without four-phonon scattering and with one isotope of each element, but is held at 0.37 W/(m K).", "By the fitted force constants, the lowest optical mode at Γ is 89 cm⁻¹, with 79% of its kinetic energy on O (19% on O11 and 14% on O3) and 16% on P; and the lowest mode of the waves that double the cell, at q = (0, 0, 1/2), is 62 cm⁻¹, with 48% of its kinetic energy on O, 25% on P and 15% on Fe. A mode can be low because its atoms are heavy, so these shares needn't show which atom is held most loosely.", "A separate calculation of its harmonic spectrum, by frozen waves, found no imaginary mode at its own wavevectors."]}, "run_times": {"this_property": ["Drawing of randomly displaced supercells: 6 s on 4 vCPUs (AMD EPYC).", "r²SCAN+U single point, 282 runs (spin-polarised): from 17 s (63 atoms, 2×2×2 k-mesh) to 6.5 min (105 atoms, 2×2×2 k-mesh) on 16 vCPUs, summing to 7.0 h.", "r²SCAN+U single point, 17 runs (spin-polarised): from 2.4 min (63 atoms, 8 k-points) to 19 min (105 atoms, 8 k-points) on 16 vCPUs, summing to 2.2 h.", "r²SCAN+U single point (105 atoms, 8 k-points, spin-polarised): 26 min on 32 vCPUs (Intel Xeon).", "r²SCAN+U single point, with its SCF unconverged (105 atoms, 8 k-points, spin-polarised): 15 min on 16 vCPUs (Intel Xeon).", "PBEsol+U single point, 4 runs (21 atoms, spin-polarised): from 22 s (48 k-points) to 67 s (192 k-points) on 16 vCPUs (Intel Xeon), summing to 3.0 min.", "PBEsol+U single point, 2 runs (21 atoms, 24 k-points, spin-polarised, light settings): 19 to 22 s each on 4 vCPUs (Intel Xeon).", "PBEsol+U search for the lowest filling of the orbitals, 2 runs (21 atoms, 12 k-points, spin-polarised, light settings): 23 to 71 s each on 4 vCPUs (Intel Xeon).", "PBEsol+U relaxation (21 atoms, 80 k-points, spin-polarised, 7 steps): 67 s on 16 vCPUs (Intel Xeon).", "PBEsol+U single point with band energies, 2 runs (21 atoms, 160 k-points, spin-polarised): 48 s (bands at 69 k-points) and 65 s (bands at 283 k-points) on 16 vCPUs.", "PBEsol+U DFPT permittivity and Born charges with their ground state (21 atoms, 96 k-points, further k-points of its own for the field's response, spin-polarised): 3.8 min on 16 vCPUs (Intel Xeon).", "phono3py and FourPhonon, phonon Boltzmann transport with three-phonon scattering and randomly sampled four-phonon processes, after a fit of force constants to given forces (21 atoms, 315 three-phonon q-points): 61 min on 16 vCPUs (AMD EPYC).", "Together these used 184 vCPU-hours."]}}